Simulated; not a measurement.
{"formula": "Ni3Cu2Ge", "space_group": "Cmmm", "property": "relaxed structure and formation energy", "method": {"name": "r²SCAN", "program": "dft", "known_error": "On alloys and other crystals with few anions or none in our tests, it missed measured formation enthalpies by 0.05 eV per atom and volumes by 1.5% on average. Its competing phases and elements may have used any of our builds. Put on one zero, their energies agreed within 0.13 meV per atom in nine of ten, but about one magnetic run in fifty ended in another state."}, "notes": ["A learned potential took the relaxation's first steps, and DFT finished it. No distortion of lower symmetry was looked for, except any that an order of spins or orbitals brings, so the crystal may be unstable against one.", "The hull is built from a list of measured and predicted phases of these elements, in the same method. Most of those were relaxed by a learned potential and then loosely by DFT, which in a few left the potential's cell as it was.", "In our tests the cohesive energies of 22 transition metals missed by 0.4 eV per atom on average, and a compound carries its elements' errors in proportion.", "The states at the Fermi level are averaged over about 0.1 eV.", "A label such as Ni1 counts that element's sites, in the structure's order.", "The formation energy is relative to ferromagnetic fcc Ni, fcc Cu and diamond Ge.", "Our list of phases has no other structure of this formula, so none was compared."], "structure": {"cell": {"a": 3.696, "b": 10.877, "c": 3.345}, "sites": [["Ni", "2a", 0, 0, 0], ["Ni", "4i", 0, 0.3371, 0], ["Cu", "4j", 0, 0.1712, 0.5], ["Ge", "2c", 0.5, 0, 0.5]], "relaxed_in": "r²SCAN", "before_relaxation": {"source": "a calculated one from the Alexandria database", "space_group": "Cmmm", "cell": {"a": 3.736, "b": 10.994, "c": 3.4}, "sites": [["Ni", "2a", 0, 0, 0], ["Ni", "4i", 0, 0.3374, 0], ["Cu", "4j", 0, 0.1712, 0.5], ["Ge", "2c", 0.5, 0, 0.5]]}}, "values": {"formation_energy_eV_per_atom": -0.105, "energy_above_hull_meV_per_atom": 58, "cohesive_energy_eV_per_atom": 4.38, "band_gap_eV": 0.0, "states_at_fermi_level_per_eV_per_atom": 0.36, "unenhanced_sommerfeld_coefficient_mJ_per_K2_per_mol_of_atoms": 0.86, "density_g_per_cm3": 9.28, "volume_Å3_per_atom": 11.2, "magnetic_order": "none", "dimensions_of_bonding": 3, "is_polar": false, "nearest_neighbours_Å": {"Ni–Ge": 2.44, "Ni–Cu": 2.46}, "neighbours": {"Ni1": "4 Ge at 2.49 Å, 4 Cu at 2.50 Å and 4 Ni at 2.56 Å [cuboctahedron]", "Ni2": "2 Ge at 2.44 Å, 6 Cu (2 at 2.46 and 4 at 2.49 Å) and 4 Ni (2 at 2.56 and 2 at 2.65 Å) [cuboctahedron]", "Cu": "8 Ni (2 at 2.46, 4 at 2.49 and 2 at 2.50 Å), 2 Cu at 2.52 Å and 2 Ge at 2.62 Å [cuboctahedron]", "Ge": "8 Ni (4 at 2.44 and 4 at 2.49 Å) and 4 Cu at 2.62 Å [cuboctahedron]"}, "shortest_distances_of_other_pairs_Å": {"Ge–Ge": 3.34}, "lowest_mixture_of_other_formulas": [{"formula": "Ni3Ge", "space_group": "Pm-3m", "share_of_atoms": 0.667, "formation_energy_eV_per_atom": -0.244, "structure_is_from": "the Materials Project"}, {"formula": "Cu", "share_of_atoms": 0.333}], "energy_above_that_mixture_meV_per_atom": 58}, "notes_on_the_results": {"notes": ["No lower state came from starting with parallel spins."]}, "run_times": {"relaxation_and_ground_state": ["The learned potential PET-OMat, first guess at the structure, which DFT may not use (6 atoms): 6 s on 4 vCPUs (Intel Xeon).", "r²SCAN single point, 5 runs (6 atoms): from 5 s (144 k-points, spin-polarised) to 17 s (1,350 k-points) on 4 vCPUs (AMD EPYC), summing to 60 s.", "r²SCAN relaxation (6 atoms, 576 k-points, 6 steps): 16 s on 4 vCPUs (AMD EPYC).", "r²SCAN relaxation (6 atoms, 1,350 k-points, 6 steps): 8 s on 16 vCPUs (AMD EPYC).", "r²SCAN single point with band energies (6 atoms, 648 k-points, bands at 496 k-points): 8 s on 16 vCPUs (AMD EPYC).", "Together these used 9.7 vCPU-minutes."]}}